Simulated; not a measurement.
{"formula": "K3Ce2ErS6", "space_group": "C2/m", "property": "relaxed structure and formation energy", "method": {"name": "r²SCAN+rVV10", "program": "our DFT code", "known_error": "On compounds with a large volume per atom in our tests, it missed measured formation enthalpies by 0.06 eV per atom and volumes by 1.7% on average. Its competing phases and elements may have used any of our builds. Put on one zero, their energies agreed within 0.13 meV per atom in nine of ten, but about one magnetic run in fifty ended in another state."}, "notes": ["A learned potential took the relaxation's first steps, and DFT finished it. No distortion of lower symmetry was looked for, except any that an order of spins or orbitals brings, so the crystal may be unstable against one.", "The hull is built from a list of measured and predicted phases of these elements, in the same method. Most of those were relaxed by a learned potential and then loosely by DFT, which in a few left the potential's cell as it was.", "A label such as K1 counts that element's sites, in the structure's order.", "The formation energy is relative to bcc K, fcc Ce, hcp Er (taken without spin, though weak 5d moments would lower that metal by about 20 meV per atom in r²SCAN with 4f frozen) and orthorhombic S₈.", "Our list of phases has no other structure of this formula, so none was compared.", "Er is calculated as trivalent, with its 4f electrons held in the core, so their moment and levels are left out. Its PAW file is pslibrary's, regenerated with an added f projector that was set by agreement with VASP.", "Holding 4f in the core leaves false steps in formation energy from one lanthanide to the next. The energy above the hull mostly cancels these steps. r²SCAN leaves the 4f electron of trivalent Ce at the Fermi level, which can make an insulator a metal. A partly filled 4f shell has several states in r²SCAN, and a calculation can end in one that is up to 0.1 eV per atom above the lowest. A frozen 4f shell overstates the lanthanides' contraction. In our r²SCAN tests against measured cells, insulators' volumes were typically 2% too large with Pr or Nd and 1 to 2% too small with Dy to Tm, against 0.5% too large with Y, La or Lu.", "Beside the open 4f shell of trivalent Ce, Eu or Yb, the gap in r²SCAN+rVV10 usually opens at the 4f levels, and was 4 to 8 times too narrow in our tests on five oxides.", "r²SCAN+rVV10 can choose the wrong magnetic order, or give one to a crystal that really has none.", "The moment on Ce is the spin alone, without the orbital moment, which opposes the spin and is usually larger."], "caution": "Some of these results are doubtful; see the notes after them.", "values": {"formation_energy_eV_per_atom": -2.158, "energy_above_hull_meV_per_atom": 7, "band_gap_eV": 0.77, "gap_is_direct": false, "least_direct_gap_eV": 0.81, "density_g_per_cm3": 3.89, "volume_Å3_per_atom": 26.93, "magnetic_order_without_the_4f_moments_of_Er": "ferromagnetic", "kind_of_order_is_decided_in_this_method": false, "net_moment_without_the_4f_moments_of_Er_μB_per_formula_unit": 2.0, "dimensions_of_bonding": 3, "is_polar": false, "nearest_neighbours_Å": {"Er–S": 2.75, "Ce–S": 2.86, "K–S": 3.17}, "neighbours": {"K1": "6 S (4 at 3.17 and 2 at 3.27 Å) [KS₆ octahedron, angles 78 to 102°]", "K2": "6 S (2 at 3.17, 2 at 3.18 and 2 at 3.25 Å) [KS₆ octahedron, angles 78 to 100°]", "Ce": "6 S at 2.86 Å [CeS₆ octahedron, angles 83 to 95°]", "Er": "6 S at 2.75 Å [ErS₆ octahedron]", "S1": "1 Er at 2.75 Å, 2 Ce at 2.86 Å and 3 K (2 at 3.18 and 1 at 3.27 Å)", "S2": "1 Er at 2.75 Å, 2 Ce at 2.86 Å and 3 K (2 at 3.17 and 1 at 3.25 Å)"}, "lowest_mixture_of_other_formulas": [{"formula": "KCeS2", "space_group": "R-3m", "share_of_atoms": 0.667, "formation_energy_eV_per_atom": -2.144, "structure_is_from": "the Materials Project"}, {"formula": "KErS2", "space_group": "R-3m", "share_of_atoms": 0.333, "formation_energy_eV_per_atom": -2.207, "structure_is_from": "the Materials Project"}], "energy_above_that_mixture_meV_per_atom": 7}, "structure": {"cell": {"a": 7.169, "b": 12.417, "c": 7.644, "beta": 108.24}, "sites": [["K", "2a", 0, 0, 0], ["K", "4g", 0, 0.332, 0], ["Ce", "4h", 0, 0.1665, 0.5], ["Er", "2d", 0, 0.5, 0.5], ["S", "4i", 0.2482, 0, 0.7073], ["S", "8j", 0.2296, 0.3395, 0.7072]], "relaxed_in": "r²SCAN+rVV10", "before_relaxation": {"source": "a calculated one from the Alexandria database", "space_group": "C2/m", "cell": {"a": 7.195, "b": 12.462, "c": 7.74, "beta": 108.07}, "sites": [["K", "2a", 0, 0, 0], ["K", "4g", 0, 0.3329, 0], ["Ce", "4h", 0, 0.1666, 0.5], ["Er", "2d", 0, 0.5, 0.5], ["S", "4i", 0.2448, 0, 0.7038], ["S", "8j", 0.2297, 0.3384, 0.704]]}}, "notes_on_the_results": {"notes": ["Through its 6 S, Ce shares edges with 3 Ce and 3 Er. Through its 6 S, Er shares edges with 6 Ce. That count leaves out K.", "The magnetic order is undecided, since the lowest states are too close to rank with confidence.", "The gap depends on the order: in r²SCAN+rVV10 and on the same k-points, another state, with opposed spins and no net moment, has a gap that is 0.11 eV wider.", "The band gap is indirect, from the zone-boundary point k = (0, 0, 0.5) to the zone-boundary point k = (0, 1, 0). Both edges of the gap belong to the majority spin. The least direct gap within one spin lies at the zone-boundary point k = (0, 1, 0). Here k is in the reciprocal axes of the conventional cell."]}, "run_times": {"relaxation_and_ground_state": ["The learned potential PET-OMat, first guess at the structure, which DFT may not use (12 atoms): 13 s on 4 vCPUs (AMD EPYC).", "Our DFT code, r²SCAN+rVV10 single point (12 atoms, 30 k-points, spin-polarised): 52 s on 4 vCPUs (AMD EPYC).", "Our DFT code, r²SCAN+rVV10 single point, 11 runs (spin-polarised): from 15 s (12 atoms, 4×4×4 k-mesh, light settings) to 86 s (24 atoms, 32 k-points, light settings) on 16 vCPUs, summing to 6.1 min.", "Our DFT code, r²SCAN+rVV10 relaxation (12 atoms, 4×4×4 k-mesh, spin-polarised, 6 steps): 2.4 min on 16 vCPUs (Intel Xeon).", "Our DFT code, r²SCAN+rVV10 single point (12 atoms, 4×4×4 k-mesh, light settings): 6 s on 4 vCPUs (AMD EPYC).", "Our DFT code, r²SCAN+rVV10 single point, 5 runs (24 atoms, 32 k-points, spin-polarised, light settings): 13 to 61 s each on 16 vCPUs, summing to 2.1 min.", "Our DFT code, r²SCAN+rVV10 single point with band energies, 2 runs (12 atoms, 160 k-points, spin-polarised): 38 s (bands at 129 k-points) and 65 s (bands at 23 k-points) on 16 vCPUs.", "Together these used 3.4 vCPU-hours."]}}